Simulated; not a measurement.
{"title": "Co-reactant's ligand exchange, on α-cristobalite SiO₂(101) with 4.9 single silanols per nm²: first SiCl₄ binds at O–H and loses Cl as HCl; and in this step H₂O replaces the grafted group's Cl with OH, releasing HCl, helped by one NMe₃ from the gas, which leaves bound to the hydrogen halide", "sort": "co-reactant's ligand exchange", "process": "Steps of this sort occur in a co-reactant's half-cycle of atomic layer deposition. These molecules and this surface are one of many combinations that were calculated for comparison, and need not be a working process.", "equation": "O–SiCl₃* + H₂O + NMe₃ → O–SiCl₂(OH)* + NMe₃·HCl", "notation": "A star marks what is bound to the surface. The atoms before a grafted atom count the surface's hydrogens that its ligands have taken, and it may be bonded to more. Energies from the gas include the helping molecule's own adsorption.", "surface": "α-cristobalite SiO₂(101) with 4.9 single silanols per nm², carrying the product of O–H* + SiCl₄ → O–SiCl₃* + HCl. Its Si atom is bonded to one O of the face's own", "molecules": ["SiCl₄, silicon tetrachloride", "H₂O, water", "NMe₃, trimethylamine"], "series": [{"series": "on α-cristobalite SiO₂(101) with 4.9 single silanols per nm²: first MCl₄ binds at O–H and loses Cl as HCl; and in this step H₂O replaces the grafted group's Cl with OH, releasing HCl, helped by one NMe₃ from the gas, which leaves bound to the hydrogen halide", "what_changes": "the central atom M", "here": "Si"}, {"series": "on α-cristobalite SiO₂(101) with 4.9 single silanols per nm²: first a precursor of Si binds at O–H and loses Cl as HCl; and in this step H₂O replaces the grafted group's Cl with OH, releasing HCl, helped by one NMe₃ from the gas, which leaves bound to the hydrogen halide", "what_changes": "the rest of the precursor", "here": "SiCl₄"}, {"series": "on α-cristobalite SiO₂(101) with 4.9 single silanols per nm²: first SiCl₄ binds at O–H and loses Cl as HCl; and in this step H₂O replaces the grafted group's Cl with OH, releasing HCl, with or without a helper, whose own adsorption counts in energies from the gas", "what_changes": "the helping molecule", "here": "one NMe₃ from the gas, which leaves bound to the hydrogen halide"}], "method": {"slab": "The slab was cut from the bulk crystal, with two sheets of tetrahedra. Its lowest layers are held at the bulk's places, and their cut bonds are capped with H. Its top was annealed with the learned potential PET-MAD-S 1.6, and r²SCAN+rVV10 then chose among several forms. The cell has r²SCAN+rVV10's own lattice constants. For this record DFT relaxed all but the 40 held atoms of the slab's 115 (Si₃₃H₁₅O₆₄Cl₃), in a periodic cell of 12.86 by 12.86 Å at 99° (1.63 nm²) that is 27.5 Å high. Any DFT that went into making the slab beforehand, as for its lattice constants, was done in our DFT code, another plane-wave PAW code.", "dft": "Plane-wave PAW DFT in VASP 6.6.1, with a cutoff of 500 eV, the Γ point alone, Gaussian smearing of 0.01 eV and a dipole correction. Each gas is one molecule in a box, at the same cutoff. The PAW datasets are VASP's C_GW_new, Cl_h, H_GW, N_GW_new, O_GW_new and Si, whose projectors are applied in real space on slabs. Structures were converged on r²SCAN+rVV10's own forces, to 0.03 eV/Å unless a doubt says otherwise, by our optimiser, in which a learned potential only chooses the next point, or for some of this step's minima by a preconditioned L-BFGS on DFT's forces alone. Each energy is then a single point from a fresh start, with its total moment held at a whole number. Where a closed shell on a slab had orbitals that polarise easily, or a narrow gap, a start with opposed moments was tried too, and a triplet if that won, if the gap was narrow or, in r²SCAN+rVV10, if one atom had filled and empty levels close together. A molecule with a small gap was tried at other total moments. Other methods began from r²SCAN+rVV10's moments, and on a slab kept an open shell's total. The lowest state is given, and that search can miss a lower one. The values in HSE06-D3(BJ), rev-vdW-DF2 and RPBE are such single points on r²SCAN+rVV10's structures, and not those methods' own minima or saddles. RPBE has no dispersion term, so can put a state that dispersion binds, as it does a large adsorbed molecule, far too high. Short launches in RPBE start each run, seed its spins, and print the charges of r²SCAN+rVV10's orbitals, which they then hold still. Their energies and forces, of which VASP can warn, aren't used.", "search": "Paths were searched with the potential PET-MAD (PET-MAD-S 1.6, learned from r²SCAN without spin), with D3(BJ) added. From 3 choices of reacting atoms it relaxed 224 poses with the bonds half made, tried to climb from 42 of them to saddles, and drove the bonds from 20 other starts, and found 18 paths, repeats included. A second learned potential made 184 further searches for saddles and relaxed 200 poses of the adsorbed gas. 7 of the lowest paths were then tried in DFT. The record gives one that runs downhill from the gas if there is one, and otherwise the lowest, preferring those without side reactions. Each saddle has a negative curvature in DFT, and was followed down on both sides. A lower path, or another reaction altogether, may exist. Any barrier between the gas and the path's start wasn't searched for in DFT."}, "known_errors": ["This sort of step missed our check against measurements. Against 4 measured apparent activation energies, of silanes with silica's OH and of water with Al–CH₃, with zero-point terms added, r²SCAN+rVV10 was off by 0.27 eV on average (31% of their mean size), and too low in 2. On the same structures the error was 0.26 eV (30%) in HSE06-D3(BJ), 0.28 eV (33%) in rev-vdW-DF2, 0.48 eV (56%) in RPBE. Of 5 differences over 0.3 eV between those cases, r²SCAN+rVV10 had the right sign in 3, and was off by 0.45 eV (55%) on average. One reference was measured in supercritical CO₂, and one is our slope through two measured rates. No barrier of a metal precursor, or on a nitride, was checked. As a rough test of energies, one molecule's ligand exchanges in r²SCAN+rVV10 released this share of a whole cycle's measured heat, which includes the film's condensation: 72% for Al₂O₃. These checks, and any counts of repeated searches, are from calculations in our DFT code, another code. On our DFT code's structures for 81 cases, VASP's barriers and energies differed from that code's by a mean 0.016 eV in r²SCAN+rVV10 (1.4% of their mean size), by 0.009 eV or less in HSE06-D3(BJ) and RPBE (under 1%), and by 0.031 eV in rev-vdW-DF2 (3%). In the 38 quickest of 64 cases that were repeated whole, r²SCAN+rVV10's values differed by a median 0.013 eV (1%). But three of those searches ended with another path or site, and had values up to fourfold, or 1.5 eV, apart.", "In 97 random steps of this kind, searched with one potential, a second search with twice the tries found a path more than 0.1 eV lower, or one with no barrier, in 16, where barriers averaged 0.9 eV. Three slower ones hadn't ended, and neither search can find a mechanism that wasn't among its routes.", "In our DFT code, a finer k-mesh moved barriers and reaction energies by under 0.01 eV on average (under 1%), and by 0.17 eV at most.", "Energies are electronic ones, extrapolated to no smearing, with no zero-point, thermal or entropy terms and no spin–orbit coupling. They hold for this slab and coverage, and the slab's size wasn't varied for this case."], "doubts": ["Some of these results are doubtful; see the notes after them."], "reacting_bonds": {"site_and_mechanism": "at the grafted Si, with NMe₃ taking the proton", "bonds_to_form": ["Si112–O116"], "bonds_to_break": ["O116–H117", "Si112–Cl113"], "pairs_that_the_search_drew_together": ["H117–N120", "H117–Cl113"]}, "outcome": "One saddle was found on the path. The path's largest rise is from the path's end to the products apart.", "values": [{"quantity": "barrier, for a later part of the step", "definition": "The energy of the saddle less that of the path's start. In HSE06-D3(BJ), rev-vdW-DF2 and RPBE, another of the path's saddles or minima gives a larger value, which is the one given.", "eV": null}, {"quantity": "saddle's energy from the gas, for a later part of the step", "definition": "The energy of the saddle less that of the reactants apart. It's negative where the saddle lies below the gas's level.", "eV": null}, {"quantity": "reverse barrier, for a part of the step", "definition": "The energy of the saddle less that of the path's end.", "eV": null}, {"quantity": "largest rise", "definition": "Each method's own largest rise from one state to a later one, between the reactants and the products, among the states that it calculated. In r²SCAN+rVV10 it's from the path's end to the products apart.", "eV": {"r²SCAN+rVV10": 1.09, "HSE06-D3(BJ)": 1.05, "rev-vdW-DF2": 1.0, "RPBE": 0.69}, "agreement": "The slab's 3 methods with dispersion span 0.09 eV, or 8% of r²SCAN+rVV10's value."}, {"quantity": "adsorption energy", "definition": "The energy of the adsorbed complex less that of the reactants apart. It's negative where the gas binds, before it reacts. Only places near the reacting sites were searched.", "eV": {"r²SCAN+rVV10": -1.54, "HSE06-D3(BJ)": -1.5, "rev-vdW-DF2": -1.47, "RPBE": -0.68}, "agreement": "The slab's 3 methods with dispersion agree on the sign, and span 0.07 eV, or 5% of r²SCAN+rVV10's value. RPBE, without dispersion, has the same sign as r²SCAN+rVV10."}, {"quantity": "reaction energy", "definition": "The energy of the products apart less that of the reactants apart. It's negative where the step releases energy. The surface after was relaxed from this path's end, and may not be in its lowest form.", "eV": {"r²SCAN+rVV10": -0.92, "HSE06-D3(BJ)": -0.79, "rev-vdW-DF2": -0.78, "RPBE": -0.56}, "agreement": "The slab's 3 methods with dispersion agree on the sign, and span 0.14 eV, or 15% of r²SCAN+rVV10's value. RPBE, without dispersion, has the same sign as r²SCAN+rVV10."}, {"quantity": "reaction energy to the lowest product found", "definition": "The same equation's energy, to the lowest product of a separate search over sites and conformers, which a learned potential proposed and DFT relaxed. No path to that product was calculated. This case's series take this value. Its route or site, before it relaxed: at the grafted Si, with NMe₃ taking the proton. In it Si112 is bonded to O98, O116, Cl115 and Cl114; O116 is bonded to H118 and Si112.", "eV": {"r²SCAN+rVV10": -1.28, "HSE06-D3(BJ)": -1.12, "rev-vdW-DF2": -1.13, "RPBE": -0.83}, "agreement": "The slab's 3 methods with dispersion agree on the sign, and span 0.16 eV, or 12% of r²SCAN+rVV10's value. RPBE, without dispersion, has the same sign as r²SCAN+rVV10."}, {"quantity": "reaction energy before anything leaves", "definition": "The energy of the path's end less that of the reactants apart.", "eV": {"r²SCAN+rVV10": -2.0, "HSE06-D3(BJ)": -1.84, "rev-vdW-DF2": -1.79, "RPBE": -0.85}, "agreement": "The slab's 3 methods with dispersion agree on the sign, and span 0.21 eV, or 10% of r²SCAN+rVV10's value. RPBE, without dispersion, has the same sign as r²SCAN+rVV10."}, {"quantity": "desorption energy of what leaves", "definition": "The energy of the products apart less that of the path's end. It includes the surface's relaxation afterwards, and no barrier to it was searched for.", "eV": {"r²SCAN+rVV10": 1.09, "HSE06-D3(BJ)": 1.05, "rev-vdW-DF2": 1.0, "RPBE": 0.28}, "agreement": "The slab's 3 methods with dispersion agree on the sign, and span 0.09 eV, or 8% of r²SCAN+rVV10's value. RPBE, without dispersion, has the same sign as r²SCAN+rVV10."}], "notes": ["So the search was repeated from another seed. That gave a path whose saddles and end reach -1.13 eV, and whose last energy, with any further reactions, is -1.20 eV. It was less sound or not clearly better, so this record gives the first. The first's last energy is -0.92 eV.", "No rate is given, since the barrier or the vibrations that were calculated don't support one.", "HSE06-D3(BJ)'s exact exchange is on VASP's coarser grid (PRECFOCK = Fast). "], "states": {"about": "All of these are r²SCAN+rVV10's, unless a key names another method. An atom's number is its place in the cell, and a bonded neighbour is any atom within about 1.3 times the sum of the covalent radii, which at a saddle can be a mere contact. Energies count from the surface before the step, with any arriving gas far away. An imaginary wavenumber is from DFT's curvature along a direction that the optimiser's model gave, so its size is roughly a lower limit. Stiff vibrations are the harmonic ones above 1300 cm⁻¹, of the atoms around the reacting bonds alone. A slab's gap and edges are those of the whole thin slab at its k-points, surface states and underside included, so they aren't the material's own. Where a molecule has no bound empty level, its LUMO is a state of its box. The dipole is the whole cell's, and is positive where its positive end is on top. Bader's charges are from VASP's smooth valence density, in basins that critic2 found, and in tests lay up to 0.23 e from those of our DFT code (about 6% of Si's, and 10% of H's). ", "in_order": [{"state": "the surface before the step", "is": "a minimum", "lengths_Å": {"Si112–Cl113": 2.03}, "bonded_neighbours_Å": {"Si112": "O98 1.60, Cl114 2.02, Cl115 2.02, Cl113 2.03", "Cl113": "Si112 2.03"}, "bader_charges_e": {"Si112": 3.0, "Cl113": -0.72}, "gap_eV": {"r²SCAN+rVV10": 6.62, "HSE06-D3(BJ)": 7.7}, "band_edges_from_the_vacuum_eV": {"r²SCAN+rVV10": {"highest_filled": -8.24, "lowest_empty": -1.61}, "HSE06-D3(BJ)": {"highest_filled": -9.14, "lowest_empty": -1.44}}, "dipole_e_Å": -0.12}, {"state": "the first arriving gas", "is": "a molecule of H₂O", "lengths_Å": {"O116–H117": 0.96}, "stiff_vibrations_per_cm": [1629, 3778, 3882], "bonded_neighbours_Å": {"O116": "H117 0.96, H118 0.96", "H117": "O116 0.96"}, "bader_charges_e": {"O116": -1.25, "H117": 0.62}, "homo_lumo_gap_eV": {"r²SCAN+rVV10": 7.19, "HSE06-D3(BJ)": 7.95}}, {"state": "the second arriving gas", "is": "a molecule of C₃H₉N", "bonded_neighbours_Å": {"N120": "C122 1.45, C119 1.45, C121 1.45"}, "bader_charges_e": {"N120": -1.11}, "homo_lumo_gap_eV": {"r²SCAN+rVV10": 4.93, "HSE06-D3(BJ)": 5.36}}, {"state": "the adsorbed complex", "is": "a minimum off the path, the lowest that was found with the gas whole, which may lie at another site", "energy_eV": -1.54, "lengths_Å": {"O116–H117": 1.03, "H117–N120": 1.61, "O116–H103": 1.65, "O116–H111": 1.68}, "stiff_vibrations_per_cm": [1666, 2515, 3625], "bonded_neighbours_Å": {"H103": "O100 0.99", "H111": "O107 0.99", "O116": "H118 0.97, H117 1.03", "H117": "O116 1.03", "N120": "C119 1.46, C121 1.46, C122 1.46"}, "bader_charges_e": {"H103": 0.7, "H111": 0.69, "O116": -1.36, "H117": 0.64, "N120": -1.13, "sum over the atoms from the gas": 0.07}, "gap_eV": {"r²SCAN+rVV10": 5.06, "HSE06-D3(BJ)": 5.85}, "dipole_e_Å": 0.51}, {"state": "the path's start", "is": "a minimum", "energy_eV": -1.55, "lengths_Å": {"Si112–O116": 1.74, "O116–H117": 1.64, "Si112–Cl113": 2.12, "H117–N120": 1.06, "H117–Cl113": 3.86}, "stiff_vibrations_per_cm": [1462, 1559, 2751, 3740], "bonded_neighbours_Å": {"Si112": "O98 1.66, O116 1.74, Cl115 2.11, Cl113 2.12, Cl114 2.24", "Cl113": "Si112 2.12", "O116": "H118 0.97, Si112 1.74", "H117": "N120 1.06", "N120": "H117 1.06, C121 1.48, C119 1.49, C122 1.49"}, "bader_charges_e": {"Si112": 3.03, "Cl113": -0.76, "O116": -1.43, "H117": 0.56, "N120": -1.15, "sum over the atoms from the gas": 0.1}, "gap_eV": {"r²SCAN+rVV10": 5.11, "HSE06-D3(BJ)": 5.85}, "dipole_e_Å": 0.32}, {"state": "the saddle", "is": "a saddle", "lengths_Å": {"Si112–O116": 1.75, "O116–H117": 1.56, "Si112–Cl113": 2.17, "H117–N120": 1.08, "H117–Cl113": 2.82}, "angles_deg": {"H117–O116–Si112": 128, "Cl113–Si112–O116": 85}, "stiff_vibrations_per_cm": [1527, 1565, 2517, 3734], "bonded_neighbours_Å": {"Si112": "O98 1.64, O116 1.75, Cl115 2.12, Cl113 2.17, Cl114 2.19", "Cl113": "Si112 2.17", "O116": "H118 0.97, Si112 1.75", "H117": "N120 1.08", "N120": "H117 1.08, C121 1.48, C119 1.48, C122 1.49"}, "bader_charges_e": {"Si112": 3.02, "O116": -1.44, "H117": 0.57, "N120": -1.15}, "gap_eV": {"r²SCAN+rVV10": 5.27, "HSE06-D3(BJ)": 5.9}, "dipole_e_Å": 0.88}, {"state": "the path's end", "is": "a minimum", "energy_eV": -2.0, "lengths_Å": {"Si112–O116": 1.63, "O116–H117": 3.12, "Si112–Cl113": 3.91, "H117–N120": 1.07, "H117–Cl113": 1.94}, "stiff_vibrations_per_cm": [1425, 1476, 2644, 3716], "bonded_neighbours_Å": {"Si112": "O98 1.61, O116 1.63, Cl114 2.02, Cl115 2.03", "Cl113": "none", "O116": "H118 0.97, Si112 1.63", "H117": "N120 1.07", "N120": "H117 1.07, C121 1.48, C122 1.48, C119 1.48"}, "bader_charges_e": {"Si112": 3.08, "O116": -1.45, "H117": 0.53, "N120": -1.15}, "gap_eV": {"r²SCAN+rVV10": 5.37, "HSE06-D3(BJ)": 5.91}, "dipole_e_Å": 0.94}, {"state": "the surface after the step", "is": "a minimum", "lengths_Å": {"Si112–O116": 1.61}, "stiff_vibrations_per_cm": [3699], "bonded_neighbours_Å": {"Si112": "O116 1.61, O98 1.61, Cl115 2.02, Cl114 2.04", "O116": "H118 0.97, Si112 1.61"}, "bader_charges_e": {"Si112": 3.09, "O116": -1.46}, "gap_eV": {"r²SCAN+rVV10": 6.48, "HSE06-D3(BJ)": 7.56}, "band_edges_from_the_vacuum_eV": {"r²SCAN+rVV10": {"highest_filled": -8.14, "lowest_empty": -1.66}, "HSE06-D3(BJ)": {"highest_filled": -9.06, "lowest_empty": -1.5}}, "dipole_e_Å": -0.11}, {"state": "the leaving gas", "is": "a molecule of C₃H₁₀NCl", "lengths_Å": {"H117–N120": 1.2, "H117–Cl113": 1.62}, "stiff_vibrations_per_cm": [1302, 1422, 1422], "bonded_neighbours_Å": {"Cl113": "H117 1.62", "H117": "N120 1.20, Cl113 1.62", "N120": "H117 1.20, C122 1.47, C119 1.47, C121 1.47"}, "bader_charges_e": {"Cl113": -0.73, "H117": 0.48, "N120": -1.13}, "homo_lumo_gap_eV": {"r²SCAN+rVV10": 5.3, "HSE06-D3(BJ)": 5.58}}]}, "structures": {"about": "Positions in Å of the reacting groups and the atoms that hold them, with the vacuum along +z. The slab is periodic in its plane, so two bonded atoms may be printed a cell apart. The minima and saddles are r²SCAN+rVV10's.", "the path's start": "O98 1.25 11.28 13.75; Si112 0.70 10.98 15.28; Cl113 1.08 12.61 16.59; Cl114 2.69 10.09 15.79; Cl115 -0.21 9.19 15.94; O116 -0.90 11.56 14.93; H117 -2.42 11.35 15.54; H118 -0.88 12.40 14.47; C119 -2.88 12.59 17.07; N120 -3.27 11.49 16.15; C121 -3.54 10.23 16.88; C122 -4.44 11.89 15.32; H123 -1.96 12.30 17.57; H124 -2.71 13.49 16.48; H125 -3.68 12.75 17.79; H126 -3.73 9.44 16.16; H127 -4.41 10.38 17.53; H128 -2.66 9.98 17.47; H129 -4.18 12.77 14.73; H130 -5.29 12.12 15.97; H131 -4.72 11.07 14.66", "the saddle": "O98 1.21 11.30 13.75; Si112 0.93 11.16 15.36; Cl113 1.89 12.75 16.48; Cl114 2.70 9.93 15.72; Cl115 -0.31 9.55 15.94; O116 -0.47 12.22 15.37; H117 -0.89 13.23 16.48; H118 -1.22 11.78 14.94; C119 -0.76 15.25 17.06; N120 -1.31 13.88 17.23; C121 -0.96 13.31 18.55; C122 -2.78 13.85 17.01; H123 0.32 15.20 17.15; H124 -1.02 15.61 16.07; H125 -1.19 15.90 17.83; H126 -1.31 12.28 18.59; H127 -1.43 13.90 19.34; H128 0.13 13.33 18.66; H129 -2.99 14.20 16.00; H130 -3.27 14.48 17.75; H131 -3.13 12.82 17.12", "the path's end": "O98 1.19 11.09 13.92; Si112 0.44 10.86 15.32; Cl113 3.13 13.64 15.83; Cl114 1.76 10.54 16.82; Cl115 -0.74 9.21 15.21; O116 -0.43 12.16 15.75; H117 1.57 14.34 16.75; H118 -1.08 12.47 15.10; C119 1.86 15.93 17.97; N120 1.00 14.82 17.51; C121 0.82 13.79 18.56; C122 -0.30 15.31 17.00; H123 2.83 15.52 18.25; H124 2.00 16.63 17.14; H125 1.39 16.43 18.82; H126 0.19 12.99 18.16; H127 0.35 14.25 19.44; H128 1.80 13.38 18.82; H129 -0.11 15.99 16.17; H130 -0.83 15.83 17.80; H131 -0.88 14.46 16.65"}, "notes_on_the_results": {"doubts": ["At the path's start O116–H117 parted already. No saddle was located for that, and one may lie higher.", "At the saddle none of the step's own bonds is clearly forming or breaking: each is either well beyond a bond's length or little changed by the unstable mode, in which Cl115 moves most. So it's either a very loose saddle or that of another motion on the way, such as a group's turning. Values that rest on it are this path's, and a better path may lie lower."]}, "run_times": ["search for the lowest product with the learned potential PET-MAD and D3(BJ), 2 runs (117 to 131 atoms): 512 to 543 s each on 16 vCPUs (AMD EPYC, Intel Xeon).", "first guesses at the step's saddles with the learned potential PET-MAD and D3(BJ), 3 runs (117 to 131 atoms): 396 to 592 s each on 16 vCPUs (AMD EPYC, Intel Xeon).", "relaxations with a learned potential, and not DFT, 4 runs (115 to 131 atoms): 23 to 56 s each on one shared H100.", "checks of the proposed structures with the learned potential PET-MAD and D3(BJ), 4 runs (117 to 131 atoms): 29 to 325 s each on 8 vCPUs (AMD EPYC, Intel Xeon).", "search for the step's paths with the learned potential PET-MAD and D3(BJ), 2 runs (131 atoms): 8,643 to 10,370 s each on 16 vCPUs (AMD EPYC, Intel Xeon).", "searches for saddles and their ends with a learned potential, and not DFT, 6 runs (131 atoms): 18 to 436 s each on one shared H100.", "single points of a molecule or a capped cluster in HSE06-D3(BJ), ωB97M-V, r²SCAN+rVV10, in a triple-zeta basis, in PySCF, 3 runs (3 to 13 atoms): 15 to 41 s each on 8 vCPUs (AMD EPYC, Intel Xeon).", "CCSD(T) of a molecule or a capped cluster in a triple-zeta basis, with MP2 in a quadruple-zeta one, in PySCF, 3 runs (3 to 13 atoms): 9 to 41 s each on 8 vCPUs (AMD EPYC, Intel Xeon)."]}